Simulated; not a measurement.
{"material": "amorphous SiO₂/largely crystalline HfO₂ with an oxide layer of 75% Ca and 25% Na", "family": "dipole layers between amorphous silica and largely crystalline hafnia", "design": {"dopant": "Ca", "codopant": "Na", "share": 25}, "added_cations_1e14_per_cm2": {"Ca": 5.44, "Na": 1.81}, "method": "Learned potentials made this structure. NEP89 quenched the two films, and PET-MAD relaxed them, and then, with every mass set to 25 u, melted the middle of the stack at 5000 K, held it at 3200 K for 4.5 ps, cooled it to 1400 K in 9 ps and then to 100 K, and relaxed it. r²SCAN at 500 eV (PAW, Γ point, dipole correction) then relaxed it for up to 12 steps, towards 0.12 eV/Å. Atoms tagged 0 stayed where the potentials put them, and those tagged 2 moved as one body. The undoped stacks' and crystalline oxides' values were calculated beforehand in the DFT code, with the same PAW files. A threshold shift is the vacuum step of a blank, which is the same stack with a layer of HfO₂, less this stack's.", "check_against_measurements": "This method missed its check: for six elements, differences between mean shifts were 0.32 V off, where 0.25 was allowed and predicting no change gives 0.44. That supports a large change's direction, and not its size. The other quantities are unchecked. No measured shift was compared for Ca. No measured shift was compared for Na.", "limits": "There is no silicon channel, gate metal or fixed charge, and the layer was put at the interface by hand. The potentials have no explicit long-range electrostatics. PET-MAD's energies favour large dipoles more than r²SCAN's do, so it probably exaggerates differences between layers. The slab's free faces can set its gap. The melt's height is fixed by an assumed volume for each oxide, which the added thickness mostly repeats.", "note": "This is one small glass. Its step scatters from glass to glass by 0.6 to 1.2 V, depending on the layer, so only the mean of many is a prediction. A state's shares are as the DFT code divides it among the atoms, and another division would give other shares.", "zero_of_the_shifts": "The blank only adds HfO₂ to HfO₂, which should shift nothing, yet its vacuum step lies 0.26 ± 0.05 V from that of the stack with no layer, for an unknown cause. So the zero of these shifts is unsure by about that much, and those from the blank were mostly more negative than the measured ones.", "threshold_shift_of_all_cells_V": {"mean": -1.138, "standard_error": 0.086, "cells": 128, "mean_from_the_stack_with_no_layer": -0.874}, "r2SCAN": {"vacuum_step_hafnia_less_silica_eV": 0.014, "slab_gap_eV": 3.979, "highest_filled_state_shares": {"O": 0.95, "Si": 0.0, "Hf": 0.05, "Ca": 0.0, "Na": 0.0}, "lowest_empty_state_shares": {"O": 0.67, "Si": 0.19, "Hf": 0.03, "Ca": 0.08, "Na": 0.03}, "threshold_shift_V": -1.29, "largest_force_left_eV_per_angstrom": 0.086, "dopants": {"Ca": {"effective_coordination_number": 4.75, "oxygen_bond_angstrom": 2.333, "share_of_its_oxygens_on_Si": 0.36, "share_of_its_oxygens_on_Hf": 0.64}, "Na": {"effective_coordination_number": 3.41, "oxygen_bond_angstrom": 2.244, "share_of_its_oxygens_on_Si": 0.57, "share_of_its_oxygens_on_Hf": 0.43}}, "Si_O_Si_bridges": 45, "oxygens_on_one_Si": 6, "O_O_bonds": 0}, "structure_from_the_learned_potentials": {"cell_angstrom": [10.5, 10.5, 28.0], "elements": "O O O O O O Si O Si Si Si O O O O O Si Si Si O O O O O O Si Si Si O O O Si O O O O Si O O O O Si O O O O Si Si O O Si Si O O Si O O O O O Si Si Si Si O O O Si O O O Si O O Hf O O Hf Hf Hf O O O Hf O O O O Hf O O O Hf O O Hf O O O O Hf O Hf O O Hf O O O O O O Hf Hf Hf O Hf Hf O O O Hf Hf O Hf O O O Hf O Hf O O O O O O O O Hf Hf O O Hf O O Ca Na O Ca Ca O Ca O Ca Ca Na O O", "tags": "010001100100101110101101100111011110100001101111011100001100000110101010222211121121122122122121222111221222211122111111122211121211212121222211111111111111111", "positions_angstrom": [[2.609, 7.785, 8.149], [6.851, 5.664, 11.465], [5.663, 5.964, 8.366], [4.306, 8.141, 6.201], [8.296, 1.01, 6.037], [9.328, 10.113, 10.514], [7.034, 1.815, 12.842], [8.242, 5.737, 7.361], [5.286, 4.387, 8.3], [0.184, 4.941, 11.769], [10.488, 8.053, 6.315], [6.395, 3.799, 7.29], [3.518, 3.132, 14.282], [2.153, 3.563, 5.581], [5.498, 3.938, 9.857], [1.178, 9.866, 9.275], [4.275, 2.805, 12.919], [8.825, 5.439, 5.874], [1.257, 8.243, 8.981], [3.838, 4.085, 7.638], [4.682, 1.317, 9.813], [1.334, 5.991, 12.352], [0.274, 1.742, 5.871], [5.407, 1.621, 12.936], [7.836, 8.224, 11.739], [6.728, 1.001, 6.368], [0.624, 3.317, 6.115], [2.467, 10.05, 12.652], [7.916, 7.006, 9.525], [0.058, 1.886, 9.99], [6.477, 1.127, 7.996], [5.672, 0.287, 9.101], [10.453, 3.895, 12.936], [6.666, 10.092, 10.184], [5.15, 4.164, 12.535], [6.797, 8.0, 7.385], [0.914, 3.134, 9.235], [1.538, 8.068, 5.797], [9.853, 0.628, 8.065], [2.889, 5.972, 6.126], [6.051, 10.086, 5.944], [1.046, 7.606, 12.077], [2.359, 2.351, 9.318], [4.785, 4.361, 5.221], [2.892, 0.16, 11.176], [3.239, 2.624, 11.7], [3.237, 1.569, 10.466], [10.39, 0.32, 9.506], [9.567, 6.902, 5.577], [0.654, 4.338, 10.296], [7.879, 9.774, 11.178], [8.039, 6.711, 11.086], [9.976, 4.324, 5.545], [4.895, 9.647, 8.265], [7.15, 6.618, 8.178], [6.222, 2.207, 5.384], [10.358, 8.141, 13.002], [0.957, 7.598, 10.424], [7.487, 4.775, 5.112], [0.604, 3.731, 7.669], [3.409, 4.463, 6.104], [5.507, 8.925, 6.947], [6.265, 3.812, 5.67], [6.227, 4.178, 11.292], [2.401, 8.425, 12.439], [0.049, 7.833, 7.967], [7.234, 2.911, 11.583], [2.859, 7.511, 6.565], [9.379, 5.934, 11.517], [9.984, 9.557, 5.966], [7.795, 0.34, 12.45], [9.77, 0.587, 6.458], [8.933, 3.713, 20.874], [1.94, 8.964, 20.881], [7.184, 10.378, 21.36], [3.684, 1.318, 22.888], [0.119, 2.384, 18.88], [3.758, 0.843, 17.747], [1.925, 3.436, 18.747], [5.435, 2.465, 22.462], [3.696, 7.583, 18.929], [5.43, 7.334, 17.097], [3.689, 9.009, 22.839], [10.453, 0.972, 17.41], [8.973, 7.323, 17.05], [1.937, 6.242, 21.072], [7.186, 6.569, 22.884], [0.196, 7.608, 18.909], [7.185, 5.128, 21.358], [1.936, 3.714, 20.877], [8.921, 4.782, 17.351], [5.438, 3.711, 20.875], [3.685, 10.377, 21.363], [7.149, 10.121, 19.224], [8.935, 8.962, 20.878], [7.228, 6.097, 17.327], [0.187, 6.568, 22.886], [5.434, 0.99, 21.074], [7.186, 1.319, 22.884], [8.728, 2.144, 17.167], [0.2, 6.06, 17.399], [0.242, 4.867, 19.187], [8.934, 2.466, 22.459], [3.687, 3.76, 22.833], [7.234, 7.592, 18.893], [1.938, 7.713, 22.464], [1.936, 0.992, 21.073], [0.185, 1.32, 22.886], [3.687, 6.567, 22.884], [3.683, 2.343, 19.112], [2.503, 9.856, 16.954], [3.692, 4.854, 19.205], [0.186, 10.379, 21.362], [3.686, 5.128, 21.358], [8.974, 8.664, 18.663], [5.422, 10.03, 17.21], [5.412, 3.497, 18.774], [3.67, 6.074, 17.46], [7.13, 4.865, 19.172], [8.798, 10.103, 17.189], [1.068, 0.298, 13.01], [5.436, 7.714, 22.46], [1.936, 2.465, 22.462], [0.185, 9.01, 22.837], [5.48, 8.628, 18.733], [3.697, 10.095, 19.279], [7.128, 2.306, 19.095], [8.935, 0.989, 21.071], [1.956, 8.69, 18.649], [5.434, 8.962, 20.875], [7.108, 0.88, 17.656], [5.407, 2.032, 17.212], [5.436, 6.24, 21.069], [2.005, 1.877, 17.228], [7.183, 9.011, 22.834], [0.078, 5.539, 15.464], [7.186, 3.762, 22.836], [5.391, 4.772, 17.202], [0.183, 3.761, 22.833], [0.185, 5.129, 21.359], [8.936, 7.714, 22.463], [8.936, 6.241, 21.072], [0.28, 10.123, 19.004], [8.864, 3.481, 18.819], [0.047, 1.065, 15.437], [3.722, 6.198, 15.349], [2.133, 1.322, 14.93], [10.181, 1.9, 12.208], [3.434, 10.235, 13.932], [1.962, 5.051, 14.564], [5.391, 4.757, 14.939], [7.711, 2.31, 14.164], [3.839, 8.551, 15.505], [2.032, 4.691, 17.181], [9.769, 10.04, 14.097], [9.029, 3.816, 15.235], [9.076, 6.793, 14.429], [7.356, 5.591, 15.356], [1.939, 7.269, 17.128]]}, "structure_after_r2SCAN": {"cell_angstrom": [10.5, 10.5, 28.0], "elements": "O O O O O O Si O Si Si Si O O O O O Si Si Si O O O O O O Si Si Si O O O Si O O O O Si O O O O Si O O O O Si Si O O Si Si O O Si O O O O O Si Si Si Si O O O Si O O O Si O O Hf O O Hf Hf Hf O O O Hf O O O O Hf O O O Hf O O Hf O O O O Hf O Hf O O Hf O O O O O O Hf Hf Hf O Hf Hf O O O Hf Hf O Hf O O O Hf O Hf O O O O O O O O Hf Hf O O Hf O O Ca Na O Ca Ca O Ca O Ca Ca Na O O", "tags": "010001100100101110101101100111011110100001101111011100001100000110101010222211121121122122122121222111221222211122111111122211121211212121222211111111111111111", "positions_angstrom": [[2.609, 7.785, 8.149], [6.926, 5.643, 11.389], [5.663, 5.964, 8.366], [4.306, 8.141, 6.201], [8.296, 1.01, 6.037], [9.379, 10.094, 10.467], [7.165, 1.83, 12.787], [8.242, 5.737, 7.361], [5.286, 4.387, 8.3], [0.258, 5.012, 11.73], [10.488, 8.053, 6.315], [6.395, 3.799, 7.29], [3.656, 3.231, 14.257], [2.153, 3.563, 5.581], [5.527, 3.911, 9.828], [1.212, 9.901, 9.169], [4.396, 2.818, 12.916], [8.825, 5.439, 5.874], [1.264, 8.278, 8.959], [3.838, 4.085, 7.638], [4.74, 1.309, 9.836], [1.391, 6.081, 12.285], [0.274, 1.742, 5.871], [5.554, 1.67, 12.977], [7.863, 8.221, 11.709], [6.728, 1.001, 6.368], [0.624, 3.317, 6.115], [2.478, 10.12, 12.534], [7.947, 7.028, 9.493], [0.121, 1.901, 9.984], [6.477, 1.127, 7.996], [5.701, 0.269, 9.108], [10.553, 3.96, 12.887], [6.725, 10.061, 10.14], [5.238, 4.17, 12.461], [6.797, 8.0, 7.385], [0.956, 3.16, 9.238], [1.538, 8.068, 5.797], [9.853, 0.628, 8.065], [2.889, 5.972, 6.126], [6.051, 10.086, 5.944], [1.076, 7.697, 12.056], [2.424, 2.43, 9.314], [4.785, 4.361, 5.221], [2.818, 0.18, 11.024], [3.331, 2.582, 11.728], [3.28, 1.602, 10.439], [10.433, 0.34, 9.493], [9.567, 6.902, 5.577], [0.715, 4.393, 10.259], [7.941, 9.764, 11.15], [8.089, 6.724, 11.054], [9.976, 4.324, 5.545], [4.895, 9.647, 8.265], [7.15, 6.618, 8.178], [6.222, 2.207, 5.384], [10.39, 8.28, 12.938], [0.969, 7.676, 10.405], [7.487, 4.775, 5.112], [0.604, 3.731, 7.669], [3.409, 4.463, 6.104], [5.507, 8.925, 6.947], [6.265, 3.812, 5.67], [6.308, 4.161, 11.23], [2.454, 8.486, 12.406], [0.049, 7.833, 7.967], [7.317, 2.898, 11.496], [2.859, 7.511, 6.565], [9.442, 5.975, 11.466], [9.984, 9.557, 5.966], [7.842, 0.333, 12.398], [9.77, 0.587, 6.458], [9.095, 4.048, 20.578], [2.102, 9.299, 20.585], [7.346, 10.713, 21.064], [3.846, 1.653, 22.592], [0.27, 2.729, 18.647], [3.926, 1.189, 17.45], [2.079, 3.768, 18.479], [5.597, 2.8, 22.166], [3.847, 7.925, 18.637], [5.574, 7.665, 16.806], [3.851, 9.344, 22.544], [10.618, 1.337, 17.183], [9.117, 7.671, 16.712], [2.099, 6.577, 20.776], [7.348, 6.904, 22.588], [0.344, 7.95, 18.594], [7.347, 5.463, 21.062], [2.098, 4.05, 20.581], [9.081, 5.129, 17.087], [5.6, 4.046, 20.579], [3.847, 10.712, 21.067], [7.338, 10.442, 18.906], [9.097, 9.297, 20.582], [7.369, 6.405, 17.057], [0.349, 6.904, 22.59], [5.596, 1.326, 20.778], [7.348, 1.654, 22.588], [8.891, 2.487, 16.92], [0.35, 6.388, 17.115], [0.412, 5.21, 18.893], [9.096, 2.801, 22.163], [3.849, 4.095, 22.538], [7.394, 7.915, 18.587], [2.1, 8.048, 22.168], [2.098, 1.327, 20.777], [0.347, 1.655, 22.59], [3.849, 6.902, 22.588], [3.85, 2.668, 18.816], [2.635, 10.216, 16.643], [3.841, 5.178, 18.919], [0.348, 10.714, 21.066], [3.848, 5.463, 21.062], [9.117, 9.003, 18.352], [5.583, 10.37, 16.928], [5.573, 3.814, 18.5], [3.825, 6.395, 17.207], [7.284, 5.193, 18.88], [8.972, 10.422, 16.832], [1.088, 0.32, 12.955], [5.598, 8.049, 22.164], [2.098, 2.8, 22.166], [0.347, 9.345, 22.541], [5.64, 8.966, 18.439], [3.846, 10.432, 18.967], [7.278, 2.624, 18.814], [9.097, 1.324, 20.776], [2.11, 9.034, 18.356], [5.596, 9.298, 20.579], [7.268, 1.221, 17.356], [5.582, 2.379, 16.916], [5.598, 6.575, 20.773], [2.131, 2.213, 16.984], [7.345, 9.346, 22.538], [0.224, 5.819, 15.208], [7.348, 4.097, 22.54], [5.543, 5.111, 16.952], [0.345, 4.096, 22.537], [0.347, 5.464, 21.063], [9.098, 8.049, 22.167], [9.098, 6.576, 20.776], [0.428, 10.455, 18.716], [9.011, 3.819, 18.547], [0.153, 1.434, 15.21], [3.864, 6.436, 15.093], [2.235, 1.45, 14.748], [10.191, 1.94, 12.291], [3.549, 10.42, 13.692], [2.118, 5.177, 14.46], [5.508, 4.999, 14.723], [7.974, 2.328, 14.032], [3.916, 8.769, 15.238], [2.182, 5.026, 16.908], [9.83, 10.143, 14.268], [9.198, 4.03, 15.003], [9.138, 7.036, 14.311], [7.475, 5.812, 15.107], [2.106, 7.626, 16.818]]}, "run_times": ["melt and quench of 2 cells with the learned potential PET-MAD, 64 runs (159 atoms): 2,047 to 5,089 s each on 4 vCPUs (AMD EPYC, Intel Xeon).", "r²SCAN relaxation, 128 runs (159 atoms): 94 to 1,174 s each on 16 vCPUs (AMD EPYC, Intel Xeon).", "HSE06 single point, 4 runs (159 atoms): 416 to 817 s each on 16 vCPUs (AMD EPYC, Intel Xeon)."]}